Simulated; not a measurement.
{"material": "Zr₃Au on GaP(110)", "family": "metallic compounds on III–V and II–VI semiconductors", "design": {"semiconductor": "GaP", "face": "(110)", "contact": "Zr3Au"}, "name": "Zr₃Au on GaP(110)", "semiconductor": "GaP", "semiconductor_face": "(110)", "contact": "Zr3Au", "contact_structure": "relaxed from COD 1510331", "contact_space_group": "Pm-3n", "spin": "none, so any magnetic order is left out", "terminating_element": null, "segregated_element": null, "method": "Periodic cells of alternating semiconductor and contact, each with two interfaces and its own orientation of the contact, which takes the strain. The learned potential PET-MAD chose each cell's endings and arrangement. Our DFT code then relaxed all but the semiconductor's middle in r²SCAN (PAW, 480 eV). A barrier joins r²SCAN's Fermi level to the bulk's HSE06 band edges through the electrostatic potential in that middle, with spin–orbit coupling in the valence edge. It and the interface energy are means of the cell's two interfaces. The interface energy is against the bulk semiconductor and the strained contact, whose strain energy is the learned potential's, at the chemical potentials given, which are in the middle of any range that is left free, and against the pure element for any added atoms. That with no reservoir has each cell at the potentials that favour it least, of those that the two crystals allow. A relaxation has settled once its forces are under 0.12 eV/Å and the next step promises under 0.03 eV, or once they are under 0.35 eV/Å and two steps have gained under 0.03 eV.", "check_against_measurements": {"summary": "This method failed its comparison with measurements on such contacts. Against 47 published barriers of cleanly laid contacts on III–V crystals, nearly all pure metals and two on an antimony-covered face, it was 0.30 eV off (root mean square), and 0.19 eV too low on average. The difference between two contacts on one crystal was 0.22 eV off, which is worse than the 0.17 eV of predicting none, though the difference between two semiconductors under one metal did beat that. These compounds, the ordered alloys and interface energies are unchecked. So these values are this method's, and aren't known to be a real contact's.", "properties": {}}, "notes": ["every interface is clean and at 0 K; the search lets the outer 3 to 4 Å of each crystal mix, which for a reactive metal can take up most or all of the contact, as that may be only 11 Å thick", "the search is short and can miss the lowest arrangement, and the barriers have no image lowering or band bending", "the k-mesh is shifted to leave out the zone's centre, so states at a band's very edge aren't sampled; a negative barrier means that the Fermi level lies in the band, and its size is rough", "VASP supplied the band edges' small steps from the k-mesh to the true extrema, and the spin–orbit shift"], "caution": "Some of these results are doubtful; see the notes after them.", "electron_barrier_eV": 1.21, "hole_barrier_eV": 1.03, "hse06_band_gap_eV": 2.23, "interface_energy_J_per_m2": -1.16, "interface_energy_with_no_reservoir_J_per_m2": -0.72, "values_are": "means over the cells", "cells_without_a_result": 0, "barrier_standard_error_eV": 0.21, "barrier_standard_error_is": "from the difference between a cell's two interfaces", "chemical_potentials_against_the_elements_eV": {"Ga": -0.53, "P": -0.53, "Zr": -0.26, "Au": -0.77}, "cells": [{"contact_face": "(110)", "contact_strains_percent": [-1.1, -1.1], "area_angstrom2": 42.0, "formula": "Au6Ga27P28Zr25", "electron_barrier_eV": 1.21, "hole_barrier_eV": 1.03, "interface_energy_J_per_m2": -1.16, "rough_electron_barriers_at_the_semiconductors_upper_and_lower_faces_from_the_field_in_its_middle_eV": [1.42, 1.0], "k_mesh": [6, 4, 1], "largest_force_eV_per_angstrom": 0.05, "relaxation_settled": true, "thickest_mixed_layer_angstrom": 2.7, "contact_atoms": 31, "contact_atoms_over_3.6_angstrom_from_the_semiconductors": 14, "structure_from_the_learned_potential": {"lattice_angstrom": [[0.0, 5.45, 0.0], [-7.707, 0.0, 0.0], [1.836, 0.785, 41.147]], "species": ["Zr", "Zr", "Au", "Au", "Zr", "P", "P", "Zr", "Zr", "Zr", "Ga", "P", "Zr", "Zr", "Ga", "P", "P", "P", "Ga", "Ga", "Ga", "Ga", "P", "P", "Ga", "P", "Ga", "P", "Ga", "P", "Ga", "P", "Ga", "P", "Ga", "P", "Ga", "P", "Ga", "P", "Ga", "P", "Ga", "P", "Ga", "P", "Ga", "P", "Ga", "P", "Ga", "P", "P", "P", "Ga", "Ga", "Ga", "Ga", "P", "P", "Zr", "Zr", "Ga", "Zr", "P", "Ga", "Ga", "P", "Zr", "Zr", "Zr", "Zr", "Au", "Au", "Zr", "Zr", "Zr", "Zr", "Zr", "Zr", "Au", "Au", "Zr", "Zr", "Zr", "Zr"], "cartesian_positions_angstrom": [[-3.507, 3.036, -17.33], [-5.622, 0.418, -17.311], [-2.513, 0.277, -17.19], [-6.542, 3.171, -17.138], [-0.745, 1.811, -15.642], [-2.912, 3.069, -14.735], [-6.223, 0.281, -14.71], [-3.619, 0.347, -14.659], [-5.535, 2.992, -14.524], [-0.795, 4.64, -13.83], [0.007, 1.911, -12.952], [-3.014, 5.492, -12.154], [-2.658, 2.749, -12.104], [-5.667, 5.521, -12.095], [-5.682, 2.816, -11.535], [-0.138, 4.001, -11.383], [-1.984, 1.555, -9.698], [-5.811, 1.292, -9.649], [-3.752, 5.492, -9.605], [-0.178, 5.5, -9.57], [-1.902, 2.721, -7.683], [-5.774, 2.747, -7.71], [-3.835, 4.069, -7.728], [0.004, 4.104, -7.68], [-3.855, -0.003, -5.786], [-5.777, 1.368, -5.794], [0.007, 0.006, -5.758], [-1.925, 1.353, -5.774], [-1.927, 2.725, -3.854], [-3.854, 4.088, -3.854], [-5.781, 2.725, -3.854], [0.0, 4.088, -3.854], [0.0, 0.0, -1.927], [-1.927, 1.362, -1.927], [-3.854, 0.0, -1.927], [-5.781, 1.362, -1.927], [-5.781, 2.725, 0.0], [0.0, 4.088, 0.0], [-1.927, 2.725, 0.0], [-3.854, 4.088, 0.0], [-3.854, 0.0, 1.927], [-5.781, 1.362, 1.927], [0.0, 0.0, 1.927], [-1.927, 1.362, 1.927], [-1.927, 2.725, 3.854], [-3.854, 4.088, 3.854], [-5.781, 2.725, 3.854], [0.0, 4.088, 3.854], [-0.029, 0.038, 5.747], [-1.945, 1.399, 5.826], [-3.826, -0.017, 5.779], [-5.766, 1.332, 5.771], [-0.024, 4.048, 7.611], [-3.872, 4.14, 7.747], [-5.788, 2.749, 7.64], [-1.979, 2.693, 7.841], [-7.385, 5.195, 9.585], [-4.014, 5.506, 9.742], [-1.769, 1.144, 9.778], [-5.695, 1.845, 9.801], [-5.617, 3.872, 11.548], [-7.707, 1.368, 11.754], [-2.976, 2.506, 11.893], [-2.592, 5.212, 12.189], [-0.269, 3.994, 12.678], [-4.98, 1.138, 12.764], [-4.186, 3.85, 14.023], [-1.315, 1.238, 14.177], [-6.621, 2.542, 14.6], [-6.609, 5.274, 14.633], [-1.714, 3.875, 15.15], [-3.609, 1.147, 15.371], [-4.669, 3.884, 16.571], [-0.711, 1.132, 16.662], [-5.543, 1.158, 17.526], [-7.557, 3.864, 17.493], [-2.712, 5.233, 18.379], [-2.71, 2.519, 18.386], [-7.563, 1.131, 19.423], [-5.556, 3.892, 19.425], [-0.823, 3.877, 20.445], [-4.584, 1.148, 20.464], [-1.855, 1.149, 21.444], [-3.559, 3.872, 21.438], [-6.554, 5.229, 22.311], [-6.554, 2.513, 22.176]]}, "structure_relaxed_in_r2scan": {"lattice_angstrom": [[0.0, 5.45, 0.0], [-7.707, 0.0, 0.0], [1.781, 0.773, 41.16]], "species": ["Zr", "Zr", "Au", "Au", "Zr", "P", "P", "Zr", "Zr", "Zr", "Ga", "P", "Zr", "Zr", "Ga", "P", "P", "P", "Ga", "Ga", "Ga", "Ga", "P", "P", "Ga", "P", "Ga", "P", "Ga", "P", "Ga", "P", "Ga", "P", "Ga", "P", "Ga", "P", "Ga", "P", "Ga", "P", "Ga", "P", "Ga", "P", "Ga", "P", "Ga", "P", "Ga", "P", "P", "P", "Ga", "Ga", "Ga", "Ga", "P", "P", "Zr", "Zr", "Ga", "Zr", "P", "Ga", "Ga", "P", "Zr", "Zr", "Zr", "Zr", "Au", "Au", "Zr", "Zr", "Zr", "Zr", "Zr", "Zr", "Au", "Au", "Zr", "Zr", "Zr", "Zr"], "cartesian_positions_angstrom": [[-3.49, 3.096, -17.355], [-5.659, 0.425, -17.309], [-2.532, 0.333, -17.217], [-6.473, 3.169, -17.176], [-0.722, 1.878, -15.669], [-2.926, 3.105, -14.764], [-6.232, 0.34, -14.687], [-3.634, 0.38, -14.683], [-5.55, 3.062, -14.509], [-0.857, 4.751, -13.778], [0.04, 1.981, -12.978], [-2.995, 5.473, -12.235], [-2.587, 2.683, -12.151], [-5.648, 5.521, -12.11], [-5.646, 2.826, -11.522], [-0.128, 4.004, -11.391], [-2.0, 1.519, -9.714], [-5.827, 1.303, -9.648], [-3.788, 5.473, -9.636], [-0.172, 5.497, -9.564], [-1.921, 2.713, -7.706], [-5.781, 2.739, -7.704], [-3.85, 4.068, -7.74], [-0.012, 4.096, -7.678], [-3.858, -0.008, -5.795], [-5.781, 1.362, -5.79], [0.001, 0.004, -5.762], [-1.931, 1.355, -5.782], [-1.927, 2.725, -3.854], [-3.854, 4.088, -3.854], [-5.781, 2.725, -3.854], [0.0, 4.088, -3.854], [0.0, 0.0, -1.927], [-1.927, 1.362, -1.927], [-3.854, 0.0, -1.927], [-5.781, 1.362, -1.927], [-5.781, 2.725, 0.0], [0.0, 4.088, 0.0], [-1.927, 2.725, 0.0], [-3.854, 4.088, 0.0], [-3.854, 0.0, 1.927], [-5.781, 1.362, 1.927], [0.0, 0.0, 1.927], [-1.927, 1.362, 1.927], [-1.927, 2.725, 3.854], [-3.854, 4.088, 3.854], [-5.781, 2.725, 3.854], [0.0, 4.088, 3.854], [-0.016, 0.037, 5.755], [-1.922, 1.41, 5.828], [-3.794, -0.014, 5.782], [-5.743, 1.328, 5.756], [0.015, 4.054, 7.613], [-3.83, 4.133, 7.737], [-5.753, 2.761, 7.612], [-1.928, 2.679, 7.867], [-7.294, 5.205, 9.567], [-4.027, 5.489, 9.72], [-1.72, 1.096, 9.783], [-5.714, 1.801, 9.726], [-5.588, 3.793, 11.595], [-7.69, 1.267, 11.78], [-2.93, 2.489, 12.423], [-2.561, 5.194, 12.118], [-0.269, 3.952, 12.673], [-5.013, 1.043, 12.775], [-4.252, 4.014, 14.088], [-1.386, 1.251, 14.164], [-6.651, 2.532, 14.581], [-6.734, 5.264, 14.628], [-1.756, 3.879, 15.193], [-3.662, 1.168, 15.414], [-4.73, 3.881, 16.614], [-0.768, 1.148, 16.681], [-5.615, 1.163, 17.524], [-7.585, 3.866, 17.479], [-2.761, 5.242, 18.396], [-2.75, 2.532, 18.416], [-7.575, 1.136, 19.473], [-5.638, 3.892, 19.471], [-0.857, 3.876, 20.434], [-4.639, 1.162, 20.433], [-1.912, 1.146, 21.416], [-3.601, 3.888, 21.388], [-6.59, 5.225, 22.324], [-6.602, 2.511, 22.164]]}}], "notes_on_the_results": {"notes": ["in its cell the two crystals have mixed, so the interface isn't abrupt: the barrier there is that of the mixed layer found, and not of the contact's own crystal and face, and the interface energy includes the heat of that reaction, as far as this thin cell and short search let it go", "the search could add or remove atoms at the chemical potentials given, as if from a reservoir, and the interface energy includes what that gained; had the two crystals been their only source, with pure elements left over, the same cells would give −0.72 J/m², or less if those elements reacted in turn"]}, "run_times": ["structure search with the learned potential PET-MAD, 3 runs (86 to 175 atoms): 370 to 844 s each on 16 vCPUs (AMD EPYC).", "r²SCAN relaxation in our DFT code (86 atoms): 154 s on 16 vCPUs (AMD EPYC).", "r²SCAN single point in our DFT code (86 atoms): 292 s on 16 vCPUs (AMD EPYC)."]}